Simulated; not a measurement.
{"formula": "AgBiAuSe3", "space_group": "P2_1/m", "property": "plasma frequency and Fermi velocity", "method": {"name": "r²SCAN+rVV10", "program": "The DFT code and BoltzTraP2 26.3.1", "known_error": "In our tests on 28 metals, its plasma frequencies missed the measured ones by 13% in the median and were mostly too high, most of all in the magnets Fe and FeSn, at 1.7 and 2.6 times the measured."}, "notes": ["BoltzTraP2 interpolated the bands from 1446 irreducible k-points. The sums over the Fermi surface are at 300 K, without spin–orbit coupling. The plasma frequency is Drude's, unscreened. All electrons are taken to have one mean free path λ, which isn't calculated. Correlations that make electrons heavier are left out."], "values": {"plasma_frequency_eV": 3.09, "rms_fermi_velocity_1e5_m_per_s": 4.37, "resistivity_times_mean_free_path_1e-16_ohm_m2": 24.9, "lowest_plasma_frequency_eV": 2.28, "highest_plasma_frequency_eV": 3.72, "resistivity_times_mean_free_path_along_best_axis_1e-16_ohm_m2": 19.3, "resistivity_times_mean_free_path_along_worst_axis_1e-16_ohm_m2": 35.4}, "structure": {"cell": {"a": 8.04, "b": 4.117, "c": 9.01, "beta": 101.61}, "sites": [["Ag", "2e", 0.159, 0.25, 0.1626], ["Bi", "2e", 0.6713, 0.25, 0.1746], ["Au", "2e", 0.6112, 0.25, 0.5122], ["Se", "2e", 0.0891, 0.25, 0.8624], ["Se", "2e", 0.2085, 0.25, 0.459], ["Se", "2e", 0.6008, 0.25, 0.8614]], "relaxed_in": "r²SCAN+rVV10", "starting_structure": "a calculated one from the Alexandria database"}, "ground_state": {"method": "r²SCAN+rVV10", "program": "dft", "energy_above_hull_meV_per_atom": 85, "magnetic_order": "none"}, "notes_on_the_results": {"notes": ["The plasma frequency is 3.72 eV along b, 3.09 at 10° from a and 2.28 at 10° from the normal to the ab plane, with a root mean square of 3.09. On their own k-mesh, these sums have 0.47 states per eV and atom at the Fermi level.", "The resistivity times λ is 19.3 × 10⁻¹⁶ Ω m² along b, 24.7 at 18° from a and 35.4 at 18° from the normal to the ab plane, with a harmonic mean of 24.9."]}, "run_times": {"this_property": ["r²SCAN+rVV10 single point with band energies, 8 runs (12 atoms, 150 k-points): from 16 s (bands at 72 k-points) to 78 s (bands at 723 k-points) on 16 vCPUs (Intel Xeon), summing to 6.1 min.", "BoltzTraP2, band interpolation and Boltzmann transport, 4 runs (12 atoms, 5 bands): from 2 s (198 irreducible k-points) to 10 s (1,446 irreducible k-points) on 4 vCPUs (AMD EPYC), summing to 21 s.", "Together these used 98 vCPU-minutes."]}}